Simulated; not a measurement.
{"material": "amorphous MgSrO₂ on monolayer WSe₂", "family": "amorphous insulators on monolayer channels", "design": {"channel": "WSe2", "host": "Sr", "guest": "Mg", "share": 0.5, "nitrogen": 0}, "what": "one periodic stack of amorphous MgSrO₂ and monolayer WSe₂, with two interfaces", "formula": "Mg34Sr34W12H8O72Se24", "method": "A stack is periodic, with one perfect trigonal prismatic sheet of 12 formula units between the two faces of a film of the insulator. The film was melted and quenched alone by the learned potential PET-MAD, with every mass set to 25 u, and four hydrogens on each face, which extra anions balance (two H₂O in an oxide). Restraints kept it within 21 Å, the anions apart, and each hydrogen on an anion near its face. That potential, with D3's dispersion, laid the sheet on the film and set the stack's height. Then r²SCAN+rVV10 relaxed its atoms for up to about eight steps at Γ, and r²SCAN at one other k-point lined up the sheet and the film's middle by the potentials at their atoms. The insulator's edges are medians over 6 cells of the glass alone, which PET-MAD quenched and r²SCAN relaxed. They are from PBE0 with 1/ε∞ of exact exchange, in one snapshot of PET-MAD's zero-point and 300 K vibrations. The sheet is cut from the 2H crystal, as r²SCAN+rVV10 relaxes that. Its edges are the free sheet's in HSE06, each moved as spin–orbit coupling moves r²SCAN's. The code is our DFT code, but for the crystal, the spin–orbit shifts and the glass's ε∞, which are VASP's.", "check_against_measurements": {"summary": "This method failed its check, against 20 barriers for holes by photoemission on MoS₂ and WS₂ of one or more layers. A change of insulator was 1.31 eV off (root mean square), where 0.5 was allowed and predicting no change gives 1.28. The values were 1.0 eV off, and the worst, one each of TiO₂ and ZnO, 2.5 eV. Three changes of channel on silica were 0.95 eV off, against 0.57. Six conduction edges by internal photoemission were from 0.4 eV too low to 1.4 eV too high. These figures are from before hydrogen was tethered to the anions in the melt. The channel's gap, which the barrier for electrons subtracts, is unchecked, as are the density, the permittivity and the bonds.", "properties": {}}, "caveats": ["The barriers rest on the dipoles of the film's faces, which the potential and the assumed amount of hydrogen set, and the standard errors leave that out. The potential feels no long-range field, and nothing keeps a film unpolarised. So a stack's barriers are for the film's middle, between faces whose own can differ by 2 eV. An insulator that is grown on a sheet may meet it quite differently, and its screening of the sheet's gap isn't included.", "A stack has a gap if r²SCAN gives it over 0.3 eV at its one k-point. The others are averaged in, and the mean is unsound if they are the majority.", "By our own rule, a cell is partly crystallised if its cations' strongest Bragg peak is over half a perfect crystal's. Glassy ones have 0.15 to 0.4 of it, and some lie between.", "The hybrid's gaps of these glasses can miss those of real films by about 2 eV either way. Silica's is 9.9 eV against a measured 8.9 (Afanas'ev and Stesmans, 2000).", "The quick quench leaves defects in some films, such as molecules of water, or silicon with under four anions."], "this_stack": {"electron_barrier_ev": 2.451, "hole_barrier_ev": 0.705, "r2scan_gap_at_one_k_point_ev": 0.984}, "mean_of_all_stacks": {"electron_barrier_ev": 2.59, "hole_barrier_ev": 0.567, "percent_with_a_gap": 87.5}, "partly_crystallised": false, "strongest_bragg_peak_of_the_cations": 0.233, "closest_pair_across_without_hydrogen": {"atoms": "Se–O", "angstrom": 2.99}, "hydrogens_on_no_anion": 0, "oxygens_with_two_or_more_hydrogens": 0, "quench_ps": 15.3, "structure_from_learned_potential": {"lattice_angstrom": [[11.424, 0.0, 0.0], [-5.712, 9.894, 0.0], [0.0, 0.0, 27.252]], "sites_fractional": [["W", 0.1904, 0.6447, 0.0545], ["Se", 0.8553, 0.3093, 0.9945], ["Se", 0.8567, 0.3114, 0.115], ["W", 0.3544, 0.9763, 0.0555], ["Se", 0.0226, 0.6444, 0.9934], ["Se", 0.0231, 0.6444, 0.1139], ["W", 0.1885, 0.1445, 0.055], ["Se", 0.8561, 0.8122, 0.9932], ["Se", 0.8561, 0.8114, 0.1151], ["W", 0.3552, 0.4778, 0.0545], ["Se", 0.0231, 0.1446, 0.9934], ["Se", 0.0227, 0.1452, 0.1162], ["W", 0.5234, 0.8131, 0.0551], ["Se", 0.1895, 0.4777, 0.9935], ["Se", 0.1895, 0.4782, 0.1158], ["W", 0.5231, 0.3126, 0.0553], ["Se", 0.1903, 0.9792, 0.9935], ["Se", 0.1878, 0.9777, 0.1158], ["W", 0.6903, 0.6449, 0.0543], ["Se", 0.356, 0.3105, 0.9942], ["Se", 0.3558, 0.3122, 0.1153], ["W", 0.8564, 0.9791, 0.0548], ["Se", 0.5228, 0.6455, 0.9942], ["Se", 0.5232, 0.6449, 0.115], ["W", 0.6894, 0.1429, 0.0556], ["Se", 0.3564, 0.8118, 0.994], ["Se", 0.3557, 0.8103, 0.1165], ["W", 0.8548, 0.4778, 0.0543], ["Se", 0.522, 0.1433, 0.9958], ["Se", 0.5226, 0.1448, 0.1158], ["W", 0.023, 0.8123, 0.054], ["Se", 0.6879, 0.4773, 0.9933], ["Se", 0.6902, 0.4794, 0.1159], ["W", 0.0237, 0.3111, 0.0547], ["Se", 0.6895, 0.9783, 0.9937], ["Se", 0.6901, 0.9776, 0.1166], ["Sr", 0.6262, 0.867, 0.5574], ["O", 0.5332, 0.2268, 0.883], ["O", 0.5288, 0.9946, 0.2458], ["Sr", 0.1082, 0.8751, 0.7977], ["O", 0.8253, 0.2327, 0.6887], ["O", 0.1653, 0.0249, 0.3978], ["Sr", 0.0321, 0.8756, 0.5532], ["O", 0.2487, 0.971, 0.507], ["O", 0.8275, 0.1514, 0.4173], ["Mg", 0.8868, 0.5612, 0.3771], ["O", 0.7288, 0.5858, 0.3803], ["O", 0.0837, 0.0595, 0.61], ["O", 0.5779, 0.3445, 0.7949], ["O", 0.2981, 0.2946, 0.6778], ["Mg", 0.738, 0.225, 0.3767], ["O", 0.7272, 0.9576, 0.7514], ["O", 0.7831, 0.1124, 0.5323], ["Mg", 0.7357, 0.9751, 0.3793], ["O", 0.0441, 0.1687, 0.7606], ["Sr", 0.1721, 0.8693, 0.3262], ["Mg", 0.2642, 0.2123, 0.6145], ["O", 0.3854, 0.3089, 0.4011], ["Mg", 0.8668, 0.5985, 0.6113], ["Mg", 0.2052, 0.9062, 0.4396], ["Mg", 0.3698, 0.6165, 0.3068], ["O", 0.5016, 0.0184, 0.8044], ["Mg", 0.5771, 0.7187, 0.4599], ["Mg", 0.8524, 0.7604, 0.3041], ["O", 0.3121, 0.1004, 0.7509], ["O", 0.9584, 0.6636, 0.3134], ["O", 0.0468, 0.7356, 0.4183], ["Mg", 0.6799, 0.0529, 0.7037], ["Mg", 0.6988, 0.7794, 0.8527], ["Sr", 0.7418, 0.2154, 0.2603], ["O", 0.4035, 0.1642, 0.6132], ["Mg", 0.428, 0.1642, 0.8177], ["Sr", 0.3188, 0.7194, 0.4092], ["O", 0.2816, 0.253, 0.2359], ["Sr", 0.4904, 0.2708, 0.697], ["O", 0.8697, 0.4583, 0.4449], ["Sr", 0.3898, 0.6706, 0.8837], ["O", 0.5164, 0.0627, 0.6914], ["Sr", 0.9187, 0.8563, 0.4167], ["O", 0.3492, 0.7782, 0.3194], ["O", 0.9842, 0.0066, 0.495], ["Mg", 0.6164, 0.6577, 0.3593], ["O", 0.0222, 0.4184, 0.5918], ["O", 0.1749, 0.5315, 0.8474], ["Mg", 0.5296, 0.5091, 0.7948], ["Sr", 0.6108, 0.7354, 0.7064], ["O", 0.2952, 0.3486, 0.5674], ["O", 0.9033, 0.4643, 0.2218], ["Sr", 0.6367, 0.1496, 0.6109], ["O", 0.9456, 0.6225, 0.5439], ["Mg", 0.9044, 0.9788, 0.7719], ["O", 0.558, 0.2494, 0.5167], ["Mg", 0.9892, 0.4898, 0.8368], ["Mg", 0.2335, 0.2328, 0.7435], ["O", 0.0204, 0.9224, 0.281], ["Mg", 0.8555, 0.6977, 0.6992], ["Sr", 0.2802, 0.5795, 0.7639], ["O", 0.8898, 0.3129, 0.8019], ["O", 0.8262, 0.4193, 0.8836], ["O", 0.1797, 0.6482, 0.4937], ["Sr", 0.5453, 0.4189, 0.5696], ["O", 0.9044, 0.1329, 0.2495], ["Sr", 0.8904, 0.9789, 0.6583], ["Sr", 0.707, 0.1529, 0.8591], ["O", 0.3929, 0.6588, 0.6881], ["Sr", 0.5747, 0.3666, 0.3274], ["Sr", 0.2479, 0.4713, 0.6411], ["O", 0.2124, 0.8265, 0.2348], ["O", 0.7319, 0.8869, 0.4422], ["Mg", 0.4764, 0.9837, 0.3235], ["Sr", 0.3897, 0.8333, 0.6431], ["Mg", 0.3549, 0.4465, 0.3748], ["Sr", 0.0219, 0.3759, 0.4128], ["O", 0.1165, 0.3199, 0.4772], ["O", 0.6611, 0.5866, 0.8533], ["Mg", 0.6548, 0.4149, 0.8623], ["O", 0.3923, 0.1028, 0.3141], ["Mg", 0.8531, 0.0605, 0.474], ["Mg", 0.1017, 0.6521, 0.6931], ["Sr", 0.9767, 0.7382, 0.2203], ["O", 0.1373, 0.7511, 0.626], ["Sr", 0.5158, 0.5215, 0.2278], ["Sr", 0.0546, 0.5295, 0.2905], ["O", 0.6403, 0.9075, 0.8696], ["Mg", 0.3384, 0.8015, 0.526], ["O", 0.972, 0.8855, 0.723], ["O", 0.3334, 0.3956, 0.7828], ["O", 0.4341, 0.6785, 0.2401], ["Sr", 0.5643, 0.0596, 0.4649], ["Mg", 0.1168, 0.614, 0.5714], ["Sr", 0.3764, 0.088, 0.2278], ["O", 0.2426, 0.0947, 0.8495], ["O", 0.8194, 0.7398, 0.6318], ["Sr", 0.1054, 0.1413, 0.2978], ["O", 0.7412, 0.6989, 0.2446], ["Mg", 0.401, 0.0883, 0.5489], ["O", 0.6613, 0.9382, 0.6435], ["O", 0.4726, 0.8001, 0.4834], ["O", 0.0804, 0.4665, 0.7054], ["O", 0.9506, 0.6171, 0.7999], ["O", 0.6995, 0.5999, 0.7442], ["O", 0.2082, 0.4781, 0.3481], ["Mg", 0.8123, 0.6649, 0.8054], ["Mg", 0.9198, 0.4027, 0.6523], ["O", 0.7585, 0.8422, 0.3406], ["O", 0.7398, 0.3966, 0.6095], ["O", 0.3171, 0.6648, 0.5784], ["O", 0.5823, 0.2296, 0.3993], ["O", 0.565, 0.5819, 0.5066], ["O", 0.6671, 0.0593, 0.3353], ["Sr", 0.177, 0.3082, 0.8479], ["Sr", 0.6844, 0.883, 0.2569], ["Sr", 0.317, 0.5232, 0.5113], ["O", 0.9083, 0.5656, 0.6806], ["Sr", 0.8259, 0.3603, 0.5285], ["Mg", 0.3954, 0.9808, 0.7458], ["Mg", 0.0064, 0.6239, 0.476], ["O", 0.4715, 0.9658, 0.5608], ["Mg", 0.58, 0.8953, 0.8018], ["O", 0.2324, 0.8117, 0.7301], ["Mg", 0.968, 0.2841, 0.7417], ["Mg", 0.371, 0.809, 0.2431], ["O", 0.8593, 0.3824, 0.3386], ["Sr", 0.6115, 0.4218, 0.4482], ["O", 0.599, 0.3317, 0.2391], ["O", 0.4682, 0.6262, 0.4035], ["O", 0.8797, 0.8524, 0.8236], ["O", 0.3674, 0.4565, 0.8971], ["O", 0.3713, 0.9506, 0.4048], ["Sr", 0.7924, 0.4175, 0.7509], ["O", 0.5165, 0.6984, 0.801], ["Sr", 0.181, 0.9583, 0.6724], ["Sr", 0.2135, 0.1783, 0.4674], ["O", 0.4761, 0.5187, 0.3158], ["Sr", 0.0324, 0.2193, 0.556], ["Mg", 0.3792, 0.1308, 0.3848], ["H", 0.9238, 0.4486, 0.1891], ["H", 0.9405, 0.1391, 0.217], ["H", 0.2417, 0.2592, 0.2056], ["H", 0.6839, 0.394, 0.2234], ["H", 0.4933, 0.1941, 0.9143], ["H", 0.453, 0.4579, 0.9012], ["H", 0.8448, 0.4469, 0.9173], ["H", 0.2426, 0.0843, 0.8845]]}, "structure_after_r2scan": {"lattice_angstrom": [[11.424, 0.0, 0.0], [-5.712, 9.894, 0.0], [0.0, 0.0, 27.252]], "sites_fractional": [["W", 0.2343, 0.6549, 0.0558], ["Se", 0.9, 0.3195, 0.9941], ["Se", 0.9013, 0.3203, 0.1154], ["W", 0.4006, 0.9879, 0.0559], ["Se", 0.0678, 0.6544, 0.9936], ["Se", 0.0669, 0.6543, 0.1161], ["W", 0.2345, 0.1553, 0.0547], ["Se", 0.9005, 0.822, 0.9933], ["Se", 0.8997, 0.8219, 0.1157], ["W", 0.4, 0.4886, 0.055], ["Se", 0.0678, 0.1552, 0.9934], ["Se", 0.0678, 0.1551, 0.1162], ["W", 0.5672, 0.8224, 0.0557], ["Se", 0.2343, 0.4892, 0.994], ["Se", 0.2341, 0.488, 0.1172], ["W", 0.5675, 0.3212, 0.0553], ["Se", 0.2349, 0.9884, 0.9938], ["Se", 0.2323, 0.9877, 0.1163], ["W", 0.7336, 0.6553, 0.0547], ["Se", 0.4014, 0.3227, 0.9937], ["Se", 0.4012, 0.3216, 0.1162], ["W", 0.9002, 0.9887, 0.0549], ["Se", 0.5663, 0.6556, 0.9937], ["Se", 0.5677, 0.6555, 0.1162], ["W", 0.7331, 0.1522, 0.0557], ["Se", 0.4005, 0.822, 0.9945], ["Se", 0.4005, 0.8219, 0.1178], ["W", 0.8998, 0.4879, 0.0547], ["Se", 0.5679, 0.1535, 0.9947], ["Se", 0.5678, 0.1549, 0.1173], ["W", 0.0671, 0.8213, 0.0547], ["Se", 0.732, 0.4882, 0.9941], ["Se", 0.7339, 0.489, 0.1165], ["W", 0.0688, 0.3221, 0.0549], ["Se", 0.733, 0.9873, 0.9935], ["Se", 0.734, 0.9872, 0.1175], ["Sr", 0.6154, 0.8665, 0.5604], ["O", 0.5121, 0.2247, 0.8856], ["O", 0.5409, 0.9952, 0.2295], ["Sr", 0.0891, 0.8737, 0.7981], ["O", 0.806, 0.2342, 0.6906], ["O", 0.1616, 0.0249, 0.3938], ["Sr", 0.0231, 0.877, 0.5506], ["O", 0.2411, 0.9804, 0.504], ["O", 0.8171, 0.1433, 0.4159], ["Mg", 0.8839, 0.5559, 0.375], ["O", 0.729, 0.5874, 0.3742], ["O", 0.0709, 0.0568, 0.6083], ["O", 0.5629, 0.3404, 0.7961], ["O", 0.2778, 0.2863, 0.6789], ["Mg", 0.7285, 0.2168, 0.3747], ["O", 0.7076, 0.9605, 0.7556], ["O", 0.7717, 0.106, 0.5304], ["Mg", 0.7277, 0.9691, 0.376], ["O", 0.028, 0.1696, 0.7642], ["Sr", 0.167, 0.8591, 0.324], ["Mg", 0.2518, 0.2105, 0.6145], ["O", 0.3816, 0.3079, 0.3984], ["Mg", 0.8589, 0.6016, 0.6112], ["Mg", 0.2009, 0.9064, 0.4379], ["Mg", 0.3662, 0.6177, 0.3044], ["O", 0.478, 0.0148, 0.8074], ["Mg", 0.5713, 0.7158, 0.4606], ["Mg", 0.8399, 0.742, 0.304], ["O", 0.2932, 0.097, 0.7529], ["O", 0.958, 0.6519, 0.3098], ["O", 0.0439, 0.7347, 0.4157], ["Mg", 0.6632, 0.0532, 0.7057], ["Mg", 0.6768, 0.7769, 0.8529], ["Sr", 0.7318, 0.2041, 0.2583], ["O", 0.3954, 0.1677, 0.6125], ["Mg", 0.4082, 0.1612, 0.819], ["Sr", 0.3094, 0.711, 0.41], ["O", 0.2767, 0.2468, 0.2349], ["Sr", 0.4725, 0.266, 0.6984], ["O", 0.8633, 0.4571, 0.4439], ["Sr", 0.3722, 0.6648, 0.8837], ["O", 0.4967, 0.0581, 0.693], ["Sr", 0.9172, 0.8576, 0.4126], ["O", 0.3527, 0.7825, 0.3175], ["O", 0.9783, 0.0078, 0.4916], ["Mg", 0.6093, 0.6576, 0.3599], ["O", 0.0101, 0.4156, 0.5917], ["O", 0.1563, 0.5253, 0.8497], ["Mg", 0.5143, 0.5029, 0.7943], ["Sr", 0.5953, 0.7397, 0.7101], ["O", 0.2847, 0.3495, 0.5685], ["O", 0.8948, 0.4589, 0.2192], ["Sr", 0.6213, 0.1493, 0.6126], ["O", 0.9379, 0.6231, 0.543], ["Mg", 0.8861, 0.9793, 0.7734], ["O", 0.5526, 0.2497, 0.5162], ["Mg", 0.9711, 0.4863, 0.8388], ["Mg", 0.2153, 0.2289, 0.7451], ["O", 0.0098, 0.9085, 0.2822], ["Mg", 0.8367, 0.6966, 0.6994], ["Sr", 0.2609, 0.5743, 0.7648], ["O", 0.8709, 0.3111, 0.8031], ["O", 0.8069, 0.4119, 0.8858], ["O", 0.1744, 0.6511, 0.4928], ["Sr", 0.5374, 0.4173, 0.5699], ["O", 0.9101, 0.1379, 0.2522], ["Sr", 0.8768, 0.9772, 0.6566], ["Sr", 0.687, 0.1524, 0.8585], ["O", 0.3771, 0.6568, 0.69], ["Sr", 0.5711, 0.3658, 0.3265], ["Sr", 0.2338, 0.4691, 0.6418], ["O", 0.2194, 0.8348, 0.2296], ["O", 0.7252, 0.8765, 0.4377], ["Mg", 0.4638, 0.9786, 0.3358], ["Sr", 0.3745, 0.8309, 0.6441], ["Mg", 0.348, 0.4451, 0.3737], ["Sr", 0.0114, 0.3692, 0.4123], ["O", 0.118, 0.3252, 0.4754], ["O", 0.6393, 0.5816, 0.8551], ["Mg", 0.6365, 0.4106, 0.8633], ["O", 0.3882, 0.0964, 0.3127], ["Mg", 0.8373, 0.0476, 0.4724], ["Mg", 0.0859, 0.6498, 0.6935], ["Sr", 0.9751, 0.7283, 0.2215], ["O", 0.123, 0.7473, 0.6265], ["Sr", 0.5087, 0.5149, 0.2282], ["Sr", 0.042, 0.5055, 0.2888], ["O", 0.6181, 0.9035, 0.8734], ["Mg", 0.3326, 0.7982, 0.5265], ["O", 0.9524, 0.8857, 0.7234], ["O", 0.3184, 0.3925, 0.7847], ["O", 0.4303, 0.676, 0.237], ["Sr", 0.559, 0.0596, 0.467], ["Mg", 0.1061, 0.6131, 0.5714], ["Sr", 0.3816, 0.0897, 0.2269], ["O", 0.2229, 0.0946, 0.8514], ["O", 0.8053, 0.74, 0.6313], ["Sr", 0.1059, 0.1289, 0.3007], ["O", 0.7381, 0.6893, 0.2412], ["Mg", 0.3909, 0.0897, 0.548], ["O", 0.6463, 0.9378, 0.6462], ["O", 0.4692, 0.7997, 0.4843], ["O", 0.0644, 0.4644, 0.7062], ["O", 0.9328, 0.6156, 0.8033], ["O", 0.6824, 0.5985, 0.7456], ["O", 0.2033, 0.4797, 0.3471], ["Mg", 0.7941, 0.6629, 0.8076], ["Mg", 0.9039, 0.4011, 0.652], ["O", 0.7497, 0.837, 0.3366], ["O", 0.7334, 0.3975, 0.6092], ["O", 0.3066, 0.6635, 0.5792], ["O", 0.5743, 0.2239, 0.3976], ["O", 0.5587, 0.5757, 0.5058], ["O", 0.6562, 0.0522, 0.3321], ["Sr", 0.1616, 0.3037, 0.849], ["Sr", 0.687, 0.8793, 0.2539], ["Sr", 0.3117, 0.5224, 0.5118], ["O", 0.8933, 0.5672, 0.6817], ["Sr", 0.8156, 0.36, 0.529], ["Mg", 0.3758, 0.9772, 0.7476], ["Mg", 0.9997, 0.6237, 0.4747], ["O", 0.4593, 0.9653, 0.5611], ["Mg", 0.5582, 0.8945, 0.8048], ["O", 0.2126, 0.8089, 0.7315], ["Mg", 0.9502, 0.2825, 0.743], ["Mg", 0.3781, 0.8159, 0.241], ["O", 0.8511, 0.3747, 0.3382], ["Sr", 0.607, 0.4201, 0.4466], ["O", 0.5954, 0.3302, 0.2375], ["O", 0.461, 0.6208, 0.4047], ["O", 0.8585, 0.85, 0.8249], ["O", 0.3546, 0.4517, 0.902], ["O", 0.3666, 0.9468, 0.403], ["Sr", 0.7781, 0.4183, 0.7513], ["O", 0.4974, 0.698, 0.8031], ["Sr", 0.163, 0.9544, 0.6729], ["Sr", 0.2072, 0.1775, 0.4653], ["O", 0.4714, 0.5198, 0.315], ["Sr", 0.0248, 0.2205, 0.553], ["Mg", 0.3717, 0.1308, 0.3831], ["H", 0.9124, 0.4362, 0.1872], ["H", 0.9518, 0.1513, 0.2203], ["H", 0.2268, 0.2514, 0.2071], ["H", 0.6842, 0.3955, 0.2249], ["H", 0.4588, 0.1935, 0.9149], ["H", 0.4445, 0.4677, 0.8953], ["H", 0.8258, 0.4469, 0.9186], ["H", 0.2228, 0.0826, 0.8864]]}, "definitions": "The barrier for holes is the channel's valence edge less the insulator's, and that for electrons is the insulator's conduction edge less the channel's. By our own rule, the glass's valence edge passes over one filled level for every 20 anions, which in oxides usually puts it 0.2 to 0.7 eV under the highest, and with nitrogen can put it further. Its conduction edge passes over up to as many empty levels that are spread over fewer than ten atoms.", "run_times": ["r²SCAN and HSE06 on the channel in our DFT code, 2 runs (3 to 12 atoms): 24 to 45 s each on 16 vCPUs (AMD EPYC, Intel Xeon).", "melt, quench and vibrations of the glass with PET-MAD, 6 runs (116 atoms): 2,060 to 2,735 s each on 4 vCPUs (AMD EPYC).", "r²SCAN relaxation of the glass in our DFT code, 6 runs (116 atoms): 131 to 851 s each on 16 vCPUs (AMD EPYC).", "levels of the glass in our DFT code, once with HSE06 and twice with dielectric-dependent PBE0, 6 runs (116 atoms): 345 to 571 s each on 16 vCPUs (AMD EPYC, Intel Xeon).", "melt and quench of the film with PET-MAD, 16 runs (148 atoms): 2,002 to 3,001 s each on 4 vCPUs (AMD EPYC).", "relaxation of the sheet on the film with PET-MAD and D3, 16 runs (184 atoms): 338 to 1,171 s each on 4 vCPUs (AMD EPYC, Intel Xeon).", "r²SCAN+rVV10 relaxation of the stack in our DFT code, 16 runs (184 atoms): 111 to 440 s each on 16 vCPUs (AMD EPYC, Intel Xeon)."]}